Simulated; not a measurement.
{"formula": "Na2Mn2O3", "space_group": "P4_32_12", "property": "refractive index and optical absorption", "method": {"name": "r²SCAN+U by independent particles, moved to HSE06's gap, without excitons, local fields, phonons or spin–orbit coupling", "program": "dft", "known_error": "We have no test on magnets, and in our tests on 54 other crystals with direct gaps over 1.2 eV, it missed the refractive index measured below the gap by 3% on average."}, "notes": ["In a magnet one shift for all transitions is crude, and those within an ion's own shell, which colour many such crystals, are missing.", "The onsets share the error of HSE06's gap. In our tests on 44 magnetic insulators of 3d metals, HSE06 missed the measured gap, mostly an edge of absorption, by 0.7 eV on average, and was usually too wide.", "The remaining notes are on the crystal's structure and ground state.", "In our tests on oxides of divalent Mn or Ni, the gap in r²SCAN with a U was mostly too narrow, by up to 1.8 eV.", "r²SCAN+U can choose the wrong magnetic order, or give one to a crystal that really has none."], "caution": "The crystal's structure or ground state is in some doubt; see the notes after the results.", "structure": {"cell": {"a": 6.384, "c": 9.256}, "sites": [["Na", "8b", 0.0208, 0.2373, 0.3637], ["Mn", "8b", 0.0402, 0.2582, 0.8862], ["O", "4a", 0.688, 0.688, 0], ["O", "8b", 0.0047, 0.2557, 0.1077]], "relaxed_in": "r²SCAN+U (U = 1.7 eV on Mn)", "starting_structure": "a measured one from the Crystallography Open Database"}, "values": {"refractive_index_at_long_wavelengths": 1.86, "electronic_permittivity": 3.45, "refractive_index_at_589_nm": 1.96, "refractive_index_at_589_nm_by_polarisation": {"across c": 1.96, "along c": 1.94}, "birefringence_at_long_wavelengths": 0.008, "birefringence_at_589_nm": 0.022, "abbe_number": null, "onset_of_direct_absorption_at_1_per_μm_eV": 2.35, "onset_above_band_gap_eV": 0.25, "onset_of_direct_absorption_at_10_per_μm_eV": 4.67, "direct_absorption_at_589_nm_per_μm": 0, "efficiency_of_an_ideal_solar_cell_0.5_μm_thick_by_direct_absorption_percent": 13.2}, "ground_state": {"method": "r²SCAN+U", "program": "dft", "energy_above_hull_meV_per_atom": 0, "magnetic_order": "antiferromagnetic"}, "notes_on_the_results": {"notes": ["Every transition is moved up by 0.82 eV, which makes the least direct gap 2.22 eV, as in HSE06. The band gap in HSE06 is 2.10 eV, and without phonons nothing is absorbed between the two.", "The transition across r²SCAN+U's least direct gap, at Γ, is forbidden or nearly so: its Kane energy 2|p|²/m is under 0.01 eV. No transition at that point up to 3.0 eV higher has a mean Kane energy of 1 eV.", "Some polarisation reaches 1 per μm at 2.33 eV, and at 2.68 eV all of them do, a spread of 0.35 eV. By axis, it is first reached at 2.33 eV across c and 2.68 eV along c.", "Up to 9 eV, the mean ε₂, smoothed by 0.1 eV, has peaks of 3.2 at 5.7 eV and 3.1 at 7.1 eV.", "The mean index rises by 0.0858 from 656 to 486 nm, for an Abbe number of 11.2, which doesn't count, since the crystal absorbs at or near those wavelengths.", "Sunlight (AM1.5G) offers 12.5 mA/cm² above the band gap of 2.10 eV, of which a film 500 nm thick on a mirror, with no reflection at its front, absorbs 8.0 by direct transitions. With only the radiative loss of a perfect absorber with that gap, a film's efficiency would be 13.2%.", "The remaining notes are on the crystal's structure and ground state.", "Learned potentials relaxed some other structures of this formula and put them higher, and DFT didn't calculate them, so one may still be lower.", "The lowest calculated mixture of competing phases rests on the fitted energy of Mn, with which that metal's compounds are usually off by 0.1 eV for each of its atoms, and seldom by over 0.3. Alloys and other metal-rich compounds of Mn are left out in r²SCAN+U, and one of them might lower the mixture."]}, "run_times": {"this_property": ["HSE06 single point with band energies (28 atoms, 32 k-points, bands at 1 k-point, spin-polarised): 2.2 min on 16 vCPUs (Intel Xeon).", "r²SCAN+U single point with independent-particle optics (28 atoms, 96 k-points, 48-point k-mesh for the optics, 254 bands, k·p interpolation between the k-points, spin-polarised): 82 s on 16 vCPUs (AMD EPYC).", "r²SCAN+U single point with independent-particle optics (28 atoms, 96 k-points, 1 k-point for the optics, 76 empty bands, spin-polarised): 91 s on 16 vCPUs (AMD EPYC).", "Together these used 82 vCPU-minutes."]}}